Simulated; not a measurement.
{"film": "amorphous In–Sn–Zn oxide (In:Sn:Zn = 4:1:1)", "defect": "an oxygen vacancy", "series": "Oxygen vacancies in amorphous In–Sn–Zn oxide (In:Sn:Zn = 4:1:1), from site to site", "method": "Plane-wave PAW DFT in our DFT code, at the one k-point (¼, ¼, ¼) and at the film's own fixed lattice. r²SCAN found the structures, with the middle of a smooth cutoff at 330 eV in the searches and then at 540 eV. HSE06, DD-PBE0 and HISS are single points at those structures, at 510 eV. DD-PBE0 has 1/ε∞ = 0.248 of exact exchange, by the film's calculated ε∞, and HISS is a double range-separated hybrid. An even number of electrons was relaxed without spin, and then tested for a lower magnetic state in r²SCAN, but in the hybrids only at saddles with a narrow gap. \"HSE06, relaxed\" is no single point, but has each structure converged again in HSE06. At each charge DFT relaxed starting structures about the site, and for a full shell that stayed there a learned potential proposed more. The lowest form at the site was taken, which needn't be the lowest in the cell. Where hops were searched, it then settled, step by step, into any lower minimum that it reaches with its electrons kept, either over less than 0.2 eV or, if that minimum is no hop away, by a way no higher than its lowest hop. Values are for the settled form unless they say otherwise. A vacancy lies at that O site of the perfect film which is left over when all O are matched to those by the least movement, so it can move while trapped electrons stay on some of the same metals. An ionised one often settles at another site, and its main level then includes that move. Annealing, which wasn't done, would let an ionised one find lower sites and the glass close up further about it, and so raise its levels. Where no other start held two electrons, some moved metals or an O by 1 to 3 Å to make room for them, and how fast such a form arises is unknown. A formation energy has the Fermi level at the conduction edge, counts O from ½O₂ and H from ½H₂ at rest, and has Kumagai and Oba's correction for a charge's images. A level (q/q′) is the Fermi level at which those charges tie. Levels are counted from the same method's conduction edge in the perfect cell, with its atoms at rest, so a negative one is in the gap and a positive one in the band. That edge is at Γ, from a 2×2×2 mesh. Electrons that spread over more than a quarter of the atoms are the band's, and give no value. Atoms' shares and charges, lengths and harmonic wavenumbers are r²SCAN's. A free energy adds the ideal gas and three modes for each atom that comes or goes, and no other change in the film's vibrations or edges. To see whether the glass itself had relaxed, each full shell's form was undone, with any missing O put back in the best of up to 25 holes. A form one hop away wasn't, and may include such a gain. It's the end of one of the lowest few hops, and others may end lower. A metal counts as bonded to O and to H within 2.65 and 2.45 Å for In, 2.6 and 2.35 Å for Sn and 2.5 and 2.25 Å for Zn. A bond to O is broken or made if it passes that by 0.15 Å on both sides. Coordinates are in Å from the O, the vacant site, the H or the middle of two H.", "film's_making": "The film is modelled by 6 cubic and periodic cells of 150 atoms, with no surface and no hydrogen of their own. They're fully oxidised (In at +3, Sn at +4, Zn at +2), so no cation dopes them, and they have no carriers. A learned potential cooled each from a melt, at 30 K/ps from 1,900 to 700 K, at no pressure. Its cations began mixed at random, and cells so small can't show whether they would separate. r²SCAN relaxed the cells to zero pressure, though a cube keeps a shear stress, mostly of 1 to 2 GPa, and aged them: it put a vacancy (neutral, and +2) or a proton at each O, or a hydride beside each metal atom, relaxed, undid that and relaxed again, and kept forms that were over 0.04 eV lower with no O–O or metal–metal bond. A wider search can still find lower ones. A sputtered or ALD film isn't made so, and its structure may differ.", "known_errors": "A random sample of defects was repeated, across some tens of amorphous oxides of In or Sn with various other cations. At the same structures, 34 r²SCAN levels differed in VASP by 0.03 eV, and 70 formation energies by 0.05 (root mean squares; 2 and 4% of the gap). From each method's conduction edge, 136 levels lay on average 0.53 eV higher in r²SCAN than in the RPA with G₀W₀'s edge, and 0.38 higher in HSE06 (20 and 14% of G₀W₀'s gap). DD-PBE0's and HISS's differed from the RPA's by 2 and 4% of it (root mean squares), though their gaps are 19 and 23% wider. None of those was a one-electron level, or that of a hydroxyl's own search. The following tests are of the same methods in amorphous In–Ga–Zn oxides, and not in this film. At 34 sites r²SCAN's search was repeated with twice the effort and another seed. Of their 60 forms, 49 kept their energy within 0.05 eV. Seven came out lower, by up to 0.4 eV (about 30% of r²SCAN's gap), and four higher, by up to 0.75. Forms in five compositions were relaxed again in cells eight times as large, in r²SCAN at the lower cutoff and with no new search. Some bare vacancies then gave their electrons to the band, and fell by 0.4 to 1.5 eV (30% of r²SCAN's gap or more), so the small cell can hold forms that a film wouldn't. They were all three neutral ones whose filled level lay within 0.3 eV of the conduction edge, three of 13 from there to 0.7, and seven of nine at +1 within 0.6, but none of 13 deeper forms. With electrons kept at the defect, 39 levels moved by 0.05 eV (root mean square; 4% of that gap), and 81 formation energies by 0.06, but 20 others, in which more than five atoms move over 0.5 Å, by 0.18 (15%). Where the ionised vacancy barely stays at its site, how far it settles depends on the search. ", "lab_check": "Nothing that this method gives for defects in this film has been checked against measurements. Against six measured amorphous oxides with Sn or Mg, HSE06's gaps were on average 31% too narrow, and HISS's and DD-PBE0's 12 and 15% off (root mean squares). What follows is of the same method in oxides of In, Ga and Zn alone. We found no measured thermodynamic level or formation energy of this defect in an amorphous film, so those and their trends with composition are unchecked. In crystalline ZnO, each method makes the vacancy deep, with no stable +1 charge, as is observed. Its filled level's depth there was 32% (1.0 eV) less than its absorption peak's energy in HSE06, which misses our bar of 0.8 eV, and 9 to 11% less in DD-PBE0 and HISS. With no bar set, 53 neutral vacancies' filled levels in amorphous InGaZnO₄ were compared with the mean optical depths of states in two sorts of transistor, which were put down to vacancies only by comparison with DFT. On average HSE06's were 17 and 31% too shallow, DD-PBE0's 36 and 13% too deep, and HISS's within 15%. HSE06's gap of amorphous InGaZnO₄ is 21% under measured ones, and DD-PBE0's and HISS's are 8 to 9% over.", "cell": {"atoms": "In40 Sn10 Zn10 O90", "side_Å": 12.52, "film's_density_g/cm³": 6.72}, "site": "cell 1, site 94 (In4), an O that was chosen at random, apart from its cell's others", "that_O_in_the_perfect_film": {"its_metals_(and_how_many_O_each_has)": "In at 2.11 Å (5 O), In at 2.14 Å (6 O), In at 2.20 Å (5 O), In at 2.29 Å (6 O)", "Bader_charge_e": -1.3, "electron's_potential_energy_over_the_mean_at_O_eV": -0.25, "atoms_within_3.5_Å_xyz": "O 0.00 0.00 0.00; In 2.09 -0.03 0.32; In -1.32 0.27 -1.66; In -1.12 -1.68 0.86; In -0.74 1.53 1.53; O -1.53 -0.16 2.26; O 1.47 1.24 1.98; O -2.11 1.88 -0.25; O 2.17 -0.79 -1.74; O -2.44 -1.41 -0.86; O -0.04 -3.28 -0.05; O 2.62 -1.99 0.83; O -0.48 -0.54 -3.38"}, "cell's_gap_eV": {"r²SCAN": 0.85, "HSE06": 1.87, "DD-PBE0": 2.54, "HISS": 2.76, "HSE06, relaxed": 1.97}, "calculated_static_permittivity_in_the_correction": 15.4, "charges": [{"charge": "+2", "starting_structures": "27, of which 2 went to another place or bonding", "film's_change": {"furthest_move": "In by 1.34 Å", "move_over_0.5_Å": "2 In, 1 O and 1 Zn", "bonds_broken": "2 In–O and 1 Zn–O", "bonds_made": "4 In–O and 1 Zn–O"}, "atoms_within_3.5_Å_xyz": "O -1.27 -0.18 2.03; In -1.53 0.29 -1.86; In -1.34 -1.86 0.85; O 2.00 -0.71 -1.67; O -2.08 1.80 -0.37; In -1.27 1.81 1.70; O -2.40 -1.38 -0.95; O 1.53 1.29 2.14; In 2.87 -0.12 1.40; O 0.00 -3.20 0.02; In 1.85 -2.67 -0.98", "formation_energy_eV": {"r²SCAN": 3.14, "HSE06": 3.18, "DD-PBE0": 3.78, "HISS": 4.23, "HSE06, relaxed": 3.24}, "of_which_the_images'_correction_in_r²SCAN_eV": 0.3, "a_lower_form_one_hop_away": {"hop": "the vacancy moves", "barrier_in_r²SCAN_eV": 0.35, "formation_energy_eV": {"r²SCAN": 1.56, "HSE06": 1.64, "DD-PBE0": 2.25, "HISS": 2.75, "HSE06, relaxed": 1.71}}}, {"charge": "+1", "starting_structures": "5, of which 5 gave electrons to the conduction band", "no_form": "r²SCAN found none here, and the hybrids weren't tried."}, {"charge": "0", "starting_structures": "35, of which 2 gave electrons to the conduction band", "trapped_electrons": {"of_the_highest_filled_level": "In with 4 O has 15% (and gains 0.48 e), In with 4 O has 13% (and gains 0.47 e)", "closest_of_those_metals": "In–In at 3.06 Å, against 3.65 in the perfect film"}, "film's_change": {"furthest_move": "O by 0.67 Å", "move_over_0.5_Å": "1 O and 1 In", "bonds_made": "1 In–O"}, "atoms_within_3.5_Å_xyz": "In -0.73 -1.58 0.77; In 1.90 -0.07 0.36; In -1.42 0.24 -1.66; O -1.37 -0.15 2.17; O 1.32 1.25 1.99; O -2.08 1.83 -0.29; In -1.22 1.80 1.76; O 2.12 -0.78 -1.74; O -2.41 -1.45 -0.77; O 0.07 -3.36 -0.07; O -0.52 -0.55 -3.35; O 2.69 -2.01 0.82", "trapped_electrons'_Kohn–Sham_level_eV": {"r²SCAN": -0.24, "HSE06": -0.68, "DD-PBE0": -1.3, "HISS": -1.1, "HSE06, relaxed": -0.8}, "formation_energy_eV": {"r²SCAN": 3.85, "HSE06": 3.56, "DD-PBE0": 3.59, "HISS": 3.98, "HSE06, relaxed": 3.56}}], "level_(+2/0)_from_the_conduction_edge_eV": {"r²SCAN": 0.35, "HSE06": 0.19, "DD-PBE0": -0.1, "HISS": -0.13, "HSE06, relaxed": 0.16}, "that_level_with_the_lower_forms_one_hop_away_eV": {"r²SCAN": 1.14, "HSE06": 0.96, "DD-PBE0": 0.67, "HISS": 0.61, "HSE06, relaxed": 0.92}, "stable_charge_at_the_conduction_edge,_before_any_hop": {"r²SCAN": "+2", "HSE06": "+2", "DD-PBE0": "0", "HISS": "0", "HSE06, relaxed": "+2"}, "those_methods_agree_on_it": false, "notes": ["At charge 0, in r²SCAN, the highest filled level lies over the conduction edge or within 0.3 eV of it, so in a larger cell the band may take its electrons.", "In DD-PBE0 and HISS, the other charge is the stable one after that hop."], "note_on_the_runs": "A run of rough relaxations has up to four, with the time of all and the steps of the longest.", "run_times": ["rough r²SCAN relaxations of a search, in our DFT code, 30 runs (149 to 150 atoms): 62 to 1,525 s each on 4 vCPUs (AMD EPYC, Intel Xeon).", "relaxations with a learned potential, and not DFT, 2 runs (149 atoms): 5 to 6 s each on one shared H100.", "r²SCAN relaxation and single point, in our DFT code, 3 runs (149 to 150 atoms): 467 to 544 s each on 8 vCPUs (Intel Xeon).", "single points in HSE06, DD-PBE0, HISS, with the search for lower states, in our DFT code, 2 runs (149 atoms): 622 to 653 s each on 16 vCPUs (AMD EPYC).", "HSE06 relaxation and single point, in our DFT code, 2 runs (149 atoms): 374 to 562 s each on 16 vCPUs (AMD EPYC).", "the molecule O₂ in each method, in our DFT code (2 atoms): 44 s on one H200.", "r²SCAN force constants by finite differences, in our DFT code (150 atoms): 212 s on 8 vCPUs (AMD EPYC).", "single points in HSE06, DD-PBE0, HISS, with the search for lower states, in our DFT code (150 atoms): 51 s on one H100.", "HSE06 relaxation and single point, in our DFT code (150 atoms): 21 s on one H100.", "single points in r²SCAN, HSE06, DD-PBE0, HISS, with the search for lower states, in our DFT code (150 atoms): 110 s on one H100.", "single points in HSE06, with the search for lower states, in our DFT code (150 atoms): 36 s on one H100."]}